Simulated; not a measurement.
{"formula": "KNp4O12", "space_group": "C2/m", "property": "electric field gradients and quadrupole couplings", "method": {"name": "r²SCAN+U (U = 1 eV on Np)", "program": "dft", "known_error": "In our tests on 74 crystals, none a known magnet or with a U, 83 quadrupole couplings lay typically 10% from the measured ones, but small ones can be far off, and in four salts with nearly degenerate d orbitals Fe's Mössbauer splittings were mostly 1.6 to 3 times too large."}, "notes": ["The gradients are for atoms at rest. Vzz is the tensor's principal value of largest size. A coupling is the size of eQVzz/h, for the isotope's tabulated quadrupole moment Q (Stone, IAEA, INDC(NDS)-0833, 2021). A site's number counts its element's sites in the structure's order.", "Spin–orbit coupling is left out, which can move the gradients at and beside Np. In our tests it moved some heavy elements' by next to nothing, and Bi's in Bi₂Se₃ by over half.", "The gradients are those of the magnetic state, whose order, uneven filling of the orbitals or slight distortion can give a site a gradient or an asymmetry that the structure's symmetry forbids. Where it makes a site's atoms differ, the largest is given. An NQR line leaves out the hyperfine field of that order, which would split it.", "The remaining notes are on the crystal's structure and ground state.", "The ground state's moments on neptunium are the spins alone, without the orbital moments that spin–orbit coupling brings. The real moments on neptunium, and their order, may be quite different, or they may vanish.", "With spin–orbit coupling a gap in r²SCAN+U is usually too narrow, so it needn't be nearer the real one than the gap without.", "r²SCAN+U can choose the wrong magnetic order, or give one to a crystal that really has none.", "With a U, an order of the f orbitals can distort a crystal far more than it really does."], "caution": "Some of these results are doubtful; see the notes after them.", "values": {"sites": {"K": {"Vzz_1e21_V_per_m2": 0.62, "asymmetry": 0.6, "Vzz_axis": "at 90° to its shortest bond (to O)", "isotope": "39K", "quadrupole_coupling_size_MHz": 0.902, "highest_NQR_line_MHz": 0.478}, "Np1": {"Vzz_1e21_V_per_m2": null}, "Np2": {"Vzz_1e21_V_per_m2": null}, "Np3": {"Vzz_1e21_V_per_m2": null}, "O1": {"Vzz_1e21_V_per_m2": 5.11, "asymmetry": 0.01, "isotope": "17O", "quadrupole_coupling_size_MHz": 3.16, "highest_NQR_line_MHz": 0.948}, "O2": {"Vzz_1e21_V_per_m2": 4.22, "asymmetry": 0.08, "isotope": "17O", "quadrupole_coupling_size_MHz": 2.61, "highest_NQR_line_MHz": 0.782}, "O3": {"Vzz_1e21_V_per_m2": 5.33, "asymmetry": 0.7, "isotope": "17O", "quadrupole_coupling_size_MHz": 3.3, "highest_NQR_line_MHz": 0.916}, "O4": {"Vzz_1e21_V_per_m2": 5.0, "asymmetry": 0.4, "isotope": "17O", "quadrupole_coupling_size_MHz": 3.1, "highest_NQR_line_MHz": 0.903}}}, "structure": {"cell": {"a": 8.388, "b": 11.785, "c": 7.27, "beta": 124.35}, "sites": [["K", "2a", 0, 0, 0], ["Np", "2c", 0, 0, 0.5], ["Np", "2d", 0, 0.5, 0.5], ["Np", "4e", 0.25, 0.25, 0], ["O", "4g", 0, 0.2453, 0], ["O", "4i", 0.27, 0, 0.4854], ["O", "8j", 0.1092, 0.1162, 0.7334], ["O", "8j", 0.1471, 0.3679, 0.787]], "relaxed_in": "r²SCAN+U (U = 1 eV on Np)", "starting_structure": "a calculated one from the Alexandria database"}, "ground_state": {"method": "r²SCAN+U", "program": "dft", "energy_above_hull_meV_per_atom": 26, "magnetic_order": "antiferromagnetic"}, "notes_on_the_results": {"notes": ["In 10²¹ V/m², Vzz comes out as +18.9 (asymmetry 0.23) at Np1, +27.8 (asymmetry 0.90) at Np2 and +36.0 (asymmetry 0.84) at Np3. That isn't given as a value, since the f shell may be partly filled, and this calculation can't be relied on for which of its orbitals are filled.", "Where the asymmetry is near 1, Vzz's sign and axis say little.", "The remaining notes are on the crystal's structure and ground state.", "The crystal's relaxation began in space group Im-3m with 17 atoms in the primitive cell, and didn't keep that symmetry.", "The electrons with a U may settle in several states, and this is the lowest that a search found in this cell.", "The ground state's band edges weren't searched for again with spin–orbit coupling, so its gap with that may be too wide."]}, "run_times": {"this_property": ["r²SCAN+U single point with electric field gradients (34 atoms, 90 k-points, spin-polarised): 2.2 min on 16 vCPUs (Intel Xeon)."]}}